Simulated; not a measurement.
{"title": "A matched pair for the selective deposition of Ru: Ru(EtCp)(NC₄H₄), with no inhibitor, on oxidised W and on SiO₂", "precursor": "Ru(EtCp)(NC₄H₄) [(ethylcyclopentadienyl)(pyrrolyl)ruthenium]", "co-reactant": "H₂ [hydrogen]", "series": ["Selective deposition: Ru(EtCp)(NC₄H₄) [(ethylcyclopentadienyl)(pyrrolyl)ruthenium], with no inhibitor, on two surfaces. The first is each member in turn, and the second is amorphous SiO₂ with 4.1 OH per nm²", "Selective deposition: each precursor, with no inhibitor, on two surfaces. The first is amorphous WO₃ with 4.1 OH per nm² (a model of tungsten's native oxide), and the second is amorphous SiO₂ with 4.1 OH per nm²"], "method": "Plane-wave PAW DFT, on periodic slabs. Learned potentials quenched any glass and proposed the poses and paths, and r²SCAN+rVV10 refined the lowest, so it gives the structures, bond lengths and charges. The other functionals' energies are single points on those structures, with hybrids only where the slab has a gap. A lower pose or path may exist, and only a few sorts of first reaction were searched.", "known_errors": "Such calculations failed our test of whether they predict a measured selectivity. A kinetic rule, which we fixed beforehand, turned their energies into a call of growth on one surface, on the other, or with no selectivity. It was right for 22 of 50 published cases (44%), where always saying “no selectivity” is right for 25. Of the 25 selective cases it got 6 and had 3 backwards, and it called 9 of the other 25 selective. Where all the functionals agreed it was right for 19 of 38. On 24 further cases it got 11, as does that same guess. This tests the slabs, the energies and that rule together, and says nothing of any one energy's accuracy. The simpler comparisons of rates that are given here weren't tested themselves, and neither they nor the methods' agreement should be read as a forecast of whether or where a film grows. Each surface is one small, ideal patch, which is taken to stay as it is. A rate is that of the most reactive site that was found, however scarce, so a face with few such sites can seem as reactive as one with many. Steps, grain boundaries, dirt, later reactions, the precursor's decomposition in the gas and the growth of nuclei are left out, so a ratio of first steps' rates isn't a film's selectivity. This method's transition states missed our check against measurements: r²SCAN+rVV10 put 18 of 19, mostly of small molecules on silicon and metals, lower against the gas than experiments do, and was off by 0.38 eV on average (76% of their mean size, or 3.7 decades in a rate at 250 °C), and rev-vdW-DF2 by 0.30 eV (59%). A second check judged r²SCAN+rVV10's mean errors by pass marks that we fixed beforehand. Its measurements are mostly of small molecules, and its desorptions mostly of weakly bound ones, near 200 K. The 55 free-energy barriers to desorption from metals were 22% off, mostly too high, which passes, but is no better than guessing one value for all (rev-vdW-DF2 was 30% off, mostly too low, and misses). Without Au and Ag r²SCAN+rVV10's error is 32%, which would miss. The 31 on bare oxides and graphite were 18% off, which passes (rev-vdW-DF2 was 29% off, and misses). The 20 prefactors of desorption were 1.5 decades off, mostly too high, which only just passes, but is no better than guessing one value for all. The 16 free-energy barriers to a first reaction on metals were 26% off, mostly too low, which misses (rev-vdW-DF2 was 26% off, mostly too low, and misses). The 14 free-energy barriers to a layer's decomposition on metals were 51% off, mostly too high, which misses, and is no better than guessing one value for all (rev-vdW-DF2 was 50% off, and misses). The worst was four times too high, in a perfect layer that left its fragments no free site, and 3 more layers gave no value. The 10 chances that a precursor reacts at a collision were 4.2 decades off, too high in 8, which misses, and is no better than guessing one value for all (rev-vdW-DF2 was 4.0 decades off, too high in 8, and misses). About half of those references are our estimates from the dose that saturates a face, whereas the calculation is for its best site. The 12 chances that H₂ or CH₄ reacts at a collision with a metal were 1.6 decades off, too high in 12, which passes (rev-vdW-DF2 was 1.0 decades off, too high in 10, and passes). The 43 full layers' densities were 27% off, which misses. On metals the outcome was right for 42 of 43 molecules that react on heating, and 18 of 27 that leave whole, which misses. Another 5 of its slowest cases hadn't ended. No rate was checked for a precursor of Mo, Ru or Hf, on a native oxide, or for any precursor on a layer. The SiO₂ slab isn't in its lowest form. The values here count from the slab as it was prepared, unless they say otherwise.", "definitions": "Energies are electronic ones, in eV, with no zero-point term. A binding energy, a top and a reaction energy count from the surface and the molecule apart, and are negative where they lie lower. A reaction's top is its highest saddle, or what stands in for one, and its products may lie higher still. Its barrier is that top above the whole molecule's bound state, as it's given. No barrier was searched between that state and the gas or a path's start, so the desorption barrier is taken as the binding's size. A reaction's values are those of the site where its path was followed, and its product may lie lower at another. A table of the fastest reaction's rates takes each method's own fastest at each temperature. A star marks what is bound to the surface, and ·H a molecule or ligand that has taken up a hydrogen.", "rates": {"about": "Rates are by transition-state theory, from each named method's energies on r²SCAN+rVV10's structures, with a value for each temperature. The spread is the range of the methods' logarithms. rev-vdW-DF2 and optB88-vdW are close kin, so their agreement shows little. Gases are ideal, with their translation, rigid rotation, symmetry number and spin. Calculated vibrations are r²SCAN+rVV10's harmonic ones, of the whole molecule and of the surface's light atoms that it engages. A small imaginary one counts as real, and any under 50 cm⁻¹ is raised to that. Estimated vibrations come from a rule of ours, which turns a gas's rigid motions into soft vibrations and is fitted to calculated ones, so their prefactors are only typical ones. On 919 calculated states, most of them outside that fit, it misses the free energy's thermal part by 12% on average (about 13-fold in a rate at 280 °C), and by far more with bulky ligands, so it's shifted to match a like calculated state where there is one. Where H₂ meets a precursor's fragment, the estimate for a top or an added product is instead the median of the like calculated ones, which misses those by 7% on average. Every site is taken to cover 0.2 nm², to match the calculated one, to ignore its neighbours and to trap each molecule that strikes it while it's empty. Desorption follows from that by detailed balance. “At once” marks a constant over kT/h, about 10¹³ s⁻¹, where this theory fails and no spread is given. A reaction's rate is how fast an unreacted site is converted for good, if that were its only reaction. A product can fall back until its by-product leaves, or until a further step uses it up, which is assumed to take a second. Only the time that a site spends unreacted is counted, so a rate can exceed that step's. A reaction with no barrier, whose product lies below the bound molecule, is taken straight from the gas, with no wait as that molecule, so its rate is an upper limit. The rate includes the wait for a molecule, so it can't exceed the collisions, and methods that all reach that limit may still differ on the barrier. Tunnelling, other conformers and a weakly bound molecule's free gliding are left out, so the spread isn't the whole error. These are single steps on an ideal face, and not rates of growth.", "celsius": [150, 250, 350], "pressures_Pa": {"precursor": 10, "co-reactant": 100}}, "surfaces": {"oxidised W": {"is": "amorphous WO₃ with 4.1 OH per nm² (a model of tungsten's native oxide)", "note": "This is one patch of 1.5 nm² of one glass, whose sites differ from each other and from other patches'. All of its W is W(VI), where a real native oxide has lower oxides and the metal beneath it, which can take or give electrons.", "slab's_band_edges_from_the_vacuum_eV": {"r²SCAN+rVV10": {"highest_filled": -8.19, "lowest_empty": -5.36}, "HSE06-D3(BJ)": {"highest_filled": -8.97, "lowest_empty": -5.14}}}, "SiO₂": {"is": "amorphous SiO₂ with 4.1 OH per nm²", "note": "This is one patch of 1.5 nm² of one glass, whose sites differ from each other and from other patches'. It has strained small rings, and hollows about 5 Å deep.", "slab's_band_edges_from_the_vacuum_eV": {"r²SCAN+rVV10": {"highest_filled": -8.15, "lowest_empty": -1.93}, "HSE06-D3(BJ)": {"highest_filled": -9.09, "lowest_empty": -1.75}}}}, "precursor_on_the_clean_surfaces": {"oxidised W": {"cell": "1.46 nm², 105 atoms before the gas, 1×1 k-points and 540 eV", "doubts": ["Some of these results are doubtful; see the notes after them."], "whole_molecule": {"held_by": "1 bond between its N and the face's W", "shortest_distances_Å": {"its N to the face's W": 2.28}, "bader_charge_of_the_bound_molecule_e": 0.17, "binding_energy_eV": {"r²SCAN+rVV10": -1.53, "rev-vdW-DF2": -1.33, "optB88-vdW": -1.62, "HSE06-D3(BJ)": -1.6, "spread": "0.29 eV (19%)"}, "vibrations": "calculated", "desorption": {"log10_prefactor_per_second_at_250_C": 18.7, "log10_rate_constant_per_second": {"r²SCAN+rVV10": [2.1, 5.3, 7.4], "rev-vdW-DF2": [4.5, 7.2, 9.1], "optB88-vdW": [1.0, 4.4, 6.7], "HSE06-D3(BJ)": [1.3, 4.6, 6.9], "spread": [3.5, 2.8, 2.4]}}}, "fastest_reaction_by_r²SCAN+rVV10_at_250_C": {"equation": "O–H* + Ru(EtCp)(NC₄H₄) → O–Ru(EtCp)* + pyrrole", "sort": "exchange of its NC₄H₄ with the face's O–H", "lengths_at_its_top_Å": {"O–H, parting": 2.81, "H–N, forming": 1.03, "Ru–O, forming": 2.54}, "barrier_eV": {"r²SCAN+rVV10": 0.54, "rev-vdW-DF2": 0.46, "optB88-vdW": 0.4, "HSE06-D3(BJ)": 0.51, "spread": "0.14 eV (26%)"}, "top_eV": {"r²SCAN+rVV10": -0.99, "rev-vdW-DF2": -0.87, "optB88-vdW": -1.22, "HSE06-D3(BJ)": -1.09, "spread": "0.35 eV (35%)"}, "desorption_barrier_of_the_by_product_eV": {"r²SCAN+rVV10": 0.9, "rev-vdW-DF2": 0.81, "optB88-vdW": 0.92, "HSE06-D3(BJ)": 0.84, "spread": "0.11 eV (12%)"}, "vibrations": "calculated", "log10_prefactor_per_second_at_250_C": 13.2}, "log10_rate_of_the_fastest_reaction_per_site_per_second": {"r²SCAN+rVV10": [3.7, 4.1, 4.0], "rev-vdW-DF2": [4.2, 4.1, 3.9], "optB88-vdW": [4.2, 4.2, 4.1], "HSE06-D3(BJ)": [4.2, 4.2, 4.1], "spread": [0.5, 0.1, 0.2]}, "other_reactions": [{"equation": "Ru(EtCp)(NC₄H₄) → RuC₁₁H₁₃N(H)*, with what it took from the face in brackets", "r²SCAN+rVV10": {"reaction_energy_eV": -1.56}, "notes_on_the_results": {"doubts": ["No barrier was found.", "At 250 °C its product mostly falls back."]}}, {"equation": "O–H* + Ru(EtCp)(NC₄H₄) → O–Ru(NC₄H₄)* + EtCpH", "doubts": ["Some of these results are doubtful; see the notes after them."], "r²SCAN+rVV10": {"top_eV": 0.02}, "notes_on_the_results": {"doubts": ["Another proposed path, which might be lower, came to nothing in DFT.", "A path with a saddle 0.38 eV lower was passed over, for its poorer product or its other stages."]}}], "notes_on_the_results": {"doubts": ["D3's coefficients for W switch near these structures, by a step of about 0.13 eV for each such atom, so HSE06-D3(BJ)'s values are less sure."]}}, "SiO₂": {"cell": "1.45 nm², 101 atoms before the gas, 1×1 k-points and 540 eV", "whole_molecule": {"held_by": "2 hydrogen bonds between its N and the face's H", "shortest_distances_Å": {"its N to the face's H": 1.61}, "bader_charge_of_the_bound_molecule_e": 0.1, "binding_energy_eV": {"r²SCAN+rVV10": -1.49, "rev-vdW-DF2": -1.44, "optB88-vdW": -1.76, "HSE06-D3(BJ)": -1.63, "ωB97M-V": -1.49, "spread": "0.32 eV (21%)"}, "vibrations": "calculated", "desorption": {"log10_prefactor_per_second_at_250_C": 18.8, "log10_rate_constant_per_second": {"r²SCAN+rVV10": [2.0, 5.2, 7.4], "rev-vdW-DF2": [2.6, 5.7, 7.8], "optB88-vdW": [-1.1, 2.7, 5.3], "HSE06-D3(BJ)": [0.4, 3.9, 6.3], "ωB97M-V": [2.0, 5.3, 7.4], "spread": [3.7, 3.0, 2.5]}}}, "fastest_reaction_by_r²SCAN+rVV10_at_250_C": {"equation": "O–H* + Ru(EtCp)(NC₄H₄) → O–Ru(EtCp)* + pyrrole", "doubts": ["Its rate, and any one energy for its whole equation, let the by-product leave as the product takes its settled form, which has more bonds to the face. No barrier to that was searched for, so the rate is an upper limit."], "sort": "exchange of its NC₄H₄ with the face's O–H", "lengths_at_its_top_Å": {"O–H, parting": 1.65, "H–N, forming": 1.05, "Ru–O, forming": 2.64}, "barrier_eV": {"r²SCAN+rVV10": 1.04, "rev-vdW-DF2": 1.03, "optB88-vdW": 0.98, "HSE06-D3(BJ)": 1.23, "ωB97M-V": 1.16, "spread": "0.25 eV (24%)"}, "top_eV": {"r²SCAN+rVV10": -0.46, "rev-vdW-DF2": -0.41, "optB88-vdW": -0.78, "HSE06-D3(BJ)": -0.4, "ωB97M-V": -0.33, "spread": "0.45 eV (98%)"}, "vibrations": "calculated", "log10_prefactor_per_second_at_250_C": 12.6, "notes_on_the_results": {"doubts": ["A path with a saddle 0.73 eV lower was passed over, for its poorer product or its other stages."]}}, "log10_rate_of_the_fastest_reaction_per_site_per_second": {"r²SCAN+rVV10": [-3.6, -0.5, 0.1], "rev-vdW-DF2": [-3.3, -0.7, -0.1], "optB88-vdW": [-3.1, 1.0, 2.6], "HSE06-D3(BJ)": [-4.6, -0.4, 0.3], "ωB97M-V": [-3.5, -0.5, -0.2], "spread": [1.5, 1.7, 2.8]}, "other_reactions": [{"equation": "O–H* + Ru(EtCp)(NC₄H₄) → O–Ru(NC₄H₄)* + EtCpH", "doubts": ["Its rate, and any one energy for its whole equation, let the by-product leave as the product takes its settled form, which has more bonds to the face. No barrier to that was searched for, so the rate is an upper limit.", "Some of these results are doubtful; see the notes after them."], "r²SCAN+rVV10": {"top_eV": 0.42}, "notes_on_the_results": {"doubts": ["Another proposed path, which might be lower, came to nothing in DFT."]}}]}}, "co_reactant_on_the_clean_surface": {"oxidised W": {"cell": "1.46 nm², 105 atoms before the gas, 1×1 k-points and 540 eV", "doubts": ["Some of these results are doubtful; see the notes after them."], "whole_molecule": {"held_by": "no bond or hydrogen bond, going by distances", "shortest_distances_Å": {"its H to the face's H": 2.03}, "bader_charge_of_the_bound_molecule_e": 0.01, "binding_energy_eV": {"r²SCAN+rVV10": -0.1, "rev-vdW-DF2": -0.09, "optB88-vdW": -0.11, "HSE06-D3(BJ)": -0.12, "ωB97M-V": -0.1, "spread": "0.03 eV (30%)"}, "vibrations": "calculated", "desorption": {"log10_rate_constant_per_second": {"r²SCAN+rVV10": ["at once", "at once", "at once"], "rev-vdW-DF2": ["at once", "at once", "at once"], "optB88-vdW": ["at once", "at once", "at once"], "HSE06-D3(BJ)": [12.9, 13.0, 13.0], "ωB97M-V": ["at once", "at once", "at once"]}}}, "fastest_reaction_by_r²SCAN+rVV10_at_250_C": {"equation": "OH* + H₂ → H* + H₂O", "doubts": ["Some of these results are doubtful; see the notes after them."], "sort": "condensation of its H–H with the face's O–H group", "lengths_at_its_top_Å": {"H–H, parting": 0.91, "H–O, forming": 1.34, "W–H, forming": 1.92}, "barrier_eV": {"rev-vdW-DF2": 1.65, "optB88-vdW": 1.72, "HSE06-D3(BJ)": 1.66, "ωB97M-V": 1.85}, "top_eV": {"rev-vdW-DF2": 1.56, "optB88-vdW": 1.61, "HSE06-D3(BJ)": 1.53, "ωB97M-V": 1.75}, "reaction_energy_with_the_by_product_in_the_gas_eV": {"r²SCAN+rVV10": 1.24, "rev-vdW-DF2": 1.17, "optB88-vdW": 1.23, "HSE06-D3(BJ)": 0.98, "ωB97M-V": 1.02, "spread": "0.26 eV (21%)"}, "vibrations": "calculated and estimated", "notes_on_the_results": {"doubts": ["A constrained structure stands in for its transition state, so its rate is rough."]}}, "other_reactions": [{"equation": "H₂ → H* + H*", "r²SCAN+rVV10": {"top_eV": 1.65, "reaction_energy_eV": 0.95}, "notes_on_the_results": {"doubts": ["At 250 °C its product mostly falls back."]}}], "notes_on_the_results": {"doubts": ["D3's coefficients for W switch near these structures, by a step of about 0.12 eV for each such atom, so HSE06-D3(BJ)'s values are less sure."]}}}, "co_reactant_on_what_the_precursor_leaves_at_250_C": {"oxidised W": {"the_fragment": "It's the product of O–H* + Ru(EtCp)(NC₄H₄) → O–Ru(EtCp)* + pyrrole. The fragment is taken as given. By r²SCAN+rVV10 at 250 °C and 10 Pa it forms at 10^4.1 s⁻¹ for each site. An atom that is called the face's may be the fragment's.", "cell": "1.46 nm², 121 atoms before the gas, 1×1 k-points and 540 eV", "doubts": ["Some of these results are doubtful; see the notes after them."], "whole_molecule": {"held_by": "2 bonds between its H and the face's Ru", "shortest_distances_Å": {"its H to the face's Ru": 1.75}, "its_most_stretched_bond": "H–H, by 15%", "bader_charge_of_the_bound_molecule_e": -0.03, "binding_energy_eV": {"r²SCAN+rVV10": -0.46, "rev-vdW-DF2": -0.42, "optB88-vdW": -0.39, "HSE06-D3(BJ)": -0.61, "spread": "0.22 eV (48%)"}, "vibrations": "calculated", "desorption": {"log10_prefactor_per_second_at_250_C": 15.3, "log10_rate_constant_per_second": {"r²SCAN+rVV10": [10.9, 11.8, 12.3], "rev-vdW-DF2": [11.5, 12.2, 12.7], "optB88-vdW": [11.8, 12.4, 12.9], "HSE06-D3(BJ)": [9.2, 10.3, 11.1], "spread": [2.6, 2.1, 1.8]}}}, "fastest_reaction_by_r²SCAN+rVV10_at_250_C": {"equation": "Ru(EtCp)* + H₂ → RuH* + EtCpH", "doubts": ["Some of these results are doubtful; see the notes after them."], "sort": "transfer of its hydrogen to the fragment's EtCp", "lengths_at_its_top_Å": {"H–H, parting": 2.77, "H–C, forming": 1.1, "Ru–H, forming": 1.57}, "barrier_eV": {"r²SCAN+rVV10": 1.42, "rev-vdW-DF2": 1.37, "optB88-vdW": 1.34, "HSE06-D3(BJ)": 1.51, "spread": "0.17 eV (12%)"}, "top_eV": {"r²SCAN+rVV10": 0.96, "rev-vdW-DF2": 0.95, "optB88-vdW": 0.95, "HSE06-D3(BJ)": 0.9, "spread": "0.06 eV (6%)"}, "reaction_energy_with_the_by_product_in_the_gas_eV": {"r²SCAN+rVV10": 3.84, "rev-vdW-DF2": 3.68, "optB88-vdW": 3.72, "HSE06-D3(BJ)": 3.56, "spread": "0.28 eV (7%)"}, "the_same_with_the_product_settled_to_a_lower_form_which_the_rates_do_not_use_eV": {"r²SCAN+rVV10": 2.9, "rev-vdW-DF2": 2.61, "optB88-vdW": 2.76, "HSE06-D3(BJ)": 2.98, "spread": "0.37 eV (13%)"}, "desorption_barrier_of_the_by_product_eV": {"r²SCAN+rVV10": 3.74, "rev-vdW-DF2": 3.6, "optB88-vdW": 3.6, "HSE06-D3(BJ)": 3.53, "spread": "0.21 eV (6%)"}, "vibrations": "calculated and estimated", "log10_prefactor_per_second_at_250_C": 12.8, "notes_on_the_results": {"doubts": ["By r²SCAN+rVV10 at 250 °C its product mostly falls back, so its rate rests on the assumed further step, and would be higher if that is quicker.", "Another proposed path, which might be lower, came to nothing in DFT."]}}, "log10_rate_of_the_fastest_reaction_per_site_per_second": {"r²SCAN+rVV10": [-12.1, -11.5, -11.2], "rev-vdW-DF2": [-11.8, -11.3, -11.0], "optB88-vdW": [-12.3, -11.7, -11.3], "HSE06-D3(BJ)": [-11.2, -10.8, -10.5], "spread": [1.1, 0.9, 0.8]}, "other_reactions": [{"equation": "Ru(EtCp)* + H₂ → RuH(EtCp)* + H*, with that H on an atom that held the fragment", "r²SCAN+rVV10": {"top_eV": 0.91, "reaction_energy_eV": 0.32}, "notes_on_the_results": {"doubts": ["At 250 °C its product mostly falls back."]}}], "notes_on_the_results": {"doubts": ["The face has rearranged under the bound molecule, in that 1 of its Ru–O bonds parted. The binding includes that, and no barrier to it was searched for.", "D3's coefficients for W switch near these structures, by a step of about 0.12 eV for each such atom, so HSE06-D3(BJ)'s values are less sure."]}}}, "comparison": {"about": "These are calculated steps on ideal slabs, and no forecast of whether or where a film grows, even where the methods agree. A rule that we built on such steps called 22 of 50 published cases of selective deposition rightly (44%), where always saying “no selectivity” gets 25. What follows comes from the same states as the rates above. The precursor's uptake is how often an empty site gains it for at least a second. Where the bound molecule stays that long, every collision is assumed to count, less any that a calculated saddle before that state turns back. Otherwise it's the collisions times the chance of its likeliest reaction that leaves its central atom there. It has a range where a product can fall back or carry that atom off, or where the whole molecule, if it ignored its neighbours, would fill most sites but leaves within a second, as the further step that uses that state up takes a second or no time. Where r²SCAN+rVV10 has a by-product leave within that second, its calculated exit is the further step, and gives no range.", "log10_of_the_precursor's_uptake_on_oxidised W_over_that_on_SiO₂": {"r²SCAN+rVV10": ["0.0 to 5.6", 4.6, 3.9], "rev-vdW-DF2": ["0.0 to 5.9", 4.8, 3.9], "optB88-vdW": [0.0, "0.0 to 1.6", 1.5], "HSE06-D3(BJ)": ["0.0 to 5.0", "0.0 to 4.1", 3.8], "spread": [5.9, 4.8, 2.4]}, "at_250_C": "By r²SCAN+rVV10, on oxidised W the precursor is taken up by reacting (O–H* + Ru(EtCp)(NC₄H₄) → O–Ru(EtCp)* + pyrrole), at about 10^4 s⁻¹. On SiO₂ the precursor is taken up by reacting (O–H* + Ru(EtCp)(NC₄H₄) → O–Ru(EtCp)* + pyrrole), at about 10^0 s⁻¹. On SiO₂ part of that reaction's way has no calculated top, so the rate may be too high. On SiO₂ that reaction may have an easier way than the one that is given, so the rate may be too low. Its calculated uptake is at least tenfold faster on oxidised W by r²SCAN+rVV10 and rev-vdW-DF2, but left undecided between the two by optB88-vdW and HSE06-D3(BJ). It's over 1 s⁻¹ on both by optB88-vdW and HSE06-D3(BJ)."}}